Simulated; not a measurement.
{"formula": "BeO", "crystal": "BeO", "space_group": "P6_3mc", "property": "how much a point defect lowers the lattice thermal conductivity", "of": {"defect": "Si on Be's site", "site": "2b (0.3333, 0.6667, 0.0001)", "charge": 0, "unpaired_electrons": 0, "guest's_distance_from_that_site_in_r²SCAN_Å": 0.39, "masses_amu": {"Si": 28.1, "Be": 9.0}, "1e20_per_cm3_as_percent_of_the_atoms": 0.069}, "series": ["Defects on Be's site in BeO, at a charge of 0, as scatterers of heat", "Si on Be's site in BeO, at each charge, as a scatterer of heat", "Si on Be's site in different crystals, at a charge of 0, as a scatterer of heat"], "method": {"programs": "VASP 6.6.1 for the forces, phono3py 4.13 for three-phonon scattering and the Boltzmann equation, FourPhonon 1.3 for four-phonon scattering, and our own scripts for the sum over the three lowest branches, isotope scattering (by Tamura's formula), relaxations, force constants and T-matrix", "steps": ["The defect's spin and starting structure were taken from a separate search of ours in VASP, among several structures. By that search's energies in r²SCAN, set against HSE06's band edges, this is its stable charge for Fermi levels from 6.5 to 7.92 eV above the valence-band top, in a gap of 9.56 eV.", "It was relaxed in r²SCAN in supercells of 72 and 192 sites, and from r²SCAN's structure in HSE06 and in PBEsol in 72, each at that method's own lattice constants. Since one k-point can distort a defect in the small supercell, r²SCAN relaxed it there with 3 symmetric ones, and the force that one alone then leaves was taken out of the other two methods' relaxations. Its distances and stretching constants are given for the large supercell in r²SCAN, and for the small one in the other two.", "In each of those, force constants were calculated for the guest and its first neighbours, and for any far-moved or spin-bearing atoms and their neighbours, by moves of ±0.02 Å, with symmetry used for equivalent atoms. In r²SCAN's small supercell that was done for the nearest 18 atoms, out to about the second neighbours, and every method takes the outer ones' part from there. HSE06 and PBEsol take the change from the small supercell to the large one from r²SCAN. Further out, to about 7 Å, the change in the force constants comes from the defect's strain and the pure crystal's third-order constants.", "Each phonon's rate of scattering is the T-matrix's, which holds to all orders for one defect in an endless crystal (after Mingo and others, 2010). It's averaged over the defect's orientations, multiplied by the concentration, and added to the phonon's other rates. A rate that is given for a frequency is a weighted mean over the phonons within about 12% of it, each scaled to it as the fourth power (or within about 20% and as the square, for the pure crystal's). So near a sharp resonance it can be far from the rate at that very frequency. Mass and bonds interfere, so their separate parts don't add up to the whole. A resonance here is a frequency at which one scattering channel's phase shift rises through an odd multiple of π/2, where that channel scatters as strongly as it can. It may be sharp or very broad, and is counted only if the shift goes on by at least 0.1π before it falls back. The shifts are found with the crystal's spectrum smoothed over about 0.2% of its highest frequency, so a resonance that needs a sharper feature of that spectrum, such as a flat band's edge, isn't counted. In 200 tests on coarser grids of frequencies and wavevectors, 96% gave the same result within 3%. In the others the lowest resonance moved by up to 60%, or was found on only one grid.", "The pure crystal was relaxed in each method, at 0 K and with no thermal expansion. HSE06's was relaxed in r²SCAN with the hybrid's change in the forces and stress added, as found in a supercell of 72 atoms.", "Its harmonic force constants come from moving each atom by ±0.02 Å, in r²SCAN in a supercell of 192 atoms. HSE06's and PBEsol's are those, plus the method's own difference from r²SCAN in 72 atoms. Each supercell has one k-point, away from Γ, and a cutoff of 420 eV. The dipoles' long-range part has VASP's Born charges in PBEsol, and the electronic permittivity in r²SCAN from our DFT code. It's multiplied by 0.97 in HSE06 and 0.87 in PBEsol, as fitted to their distant force constants.", "Its third- and fourth-order constants were fitted to the forces in small, randomly shaken supercells, in r²SCAN and in PBEsol. HSE06 has no fit of its own. It takes r²SCAN's, with the third order multiplied by 1.06, the ratio of the two methods' cubic forces in one shaken supercell.", "The conductivity is the lattice's alone, with three-phonon, four-phonon and natural isotope scattering, and is a mean over directions unless one is named. Relaxation times were summed over a mesh of 10,625 wavevectors, except in the three lowest branches, which our own script summed over 6,000 distinct ones that crowd towards Γ. There the three- and four-phonon rates are interpolated, with the three-phonon ones near Γ calculated on meshes two and four times as fine. For longer waves than were calculated, both are taken to fall as the square of the frequency. What the full solution of the Boltzmann equation adds to the relaxation times' result was taken from a mesh of 2,025 wavevectors, and the tunnelling between branches was added."], "known_error": "This method missed our pass mark against measurements at 300 K. For 11 impurities that give few free carriers, r²SCAN's added thermal resistivity is typically off by a factor of 1.6, either way, where the mark was 1.5. The worst three are off by 2.5 to 3, and the conductivity itself typically by 22%. Of 21 pairs of their samples that differ clearly, 15 are in the right order. A twelfth impurity gave no result. No oxide is in that check. The change in the force constants is cut off beyond the nearest atoms, in every method alike. Against r²SCAN's own forces for a frozen sound wave, on ten dopants, that put the bonds' part of the scattering off by about 10% in the middle of the acoustic band, and by a typical factor of 1.5 (2.7 at worst) at the lowest frequencies tested, either way. Against published calculations of 12 defects, r²SCAN's added resistivity is within 40% for nine. For three shallow dopants it's about two to four times smaller than theirs, which we haven't explained."}, "results": {"r²SCAN": {"mean_conductivity_at_300_K_W_per_m_K": {"pure": 348, "1e17 per cm³": 347, "1e18 per cm³": 339, "1e19 per cm³": 281, "1e20 per cm³": 120, "1e21 per cm³": 27.7}, "defects_per_cm3_that_lower_it_by": {"a tenth": 4.4e+18, "half": 4.8e+19}, "with_1e20_defects_per_cm3": {"fall_at_300_K_percent": 66, "added_thermal_resistivity_at_300_K_m_K_per_kW": 5.5, "conductivity_at_300_K_with_part_of_the_scattering_W_per_m_K": {"the change of mass alone": 223, "the change of the bonds alone": 124}, "other_conductivities_W_per_m_K": {"across c, at 300 K": {"pure": 346, "with_defects": 115}, "along c, at 300 K": {"pure": 353, "with_defects": 130}, "at 200 K": {"pure": 692, "with_defects": 137}, "at 400 K": {"pure": 228, "with_defects": 105}, "at 600 K": {"pure": 131, "with_defects": 80.3}, "with boundaries that limit free paths to 20 nm, at 300 K": {"pure": 55.0, "with_defects": 39.4}, "with boundaries that limit free paths to 100 nm, at 300 K": {"pure": 155, "with_defects": 74.3}, "with boundaries that limit free paths to 1000 nm, at 300 K": {"pure": 291, "with_defects": 102}}, "below_which_half_of_the_heat_is_carried_by_relaxation_times_at_300_K": {"frequency_THz": {"pure": 11}, "free_path_nm": {"pure": 87}}, "mean_scattering_rates_of_phonons_at_300_K_per_ns": {"3 THz": {"by_the_defects": 170, "by_their_mass_alone": 0.25, "by_their_bonds_alone": 62, "in_the_pure_crystal": 11}, "4 THz": {"by_the_defects": 58, "by_their_mass_alone": 0.93, "by_their_bonds_alone": 110, "in_the_pure_crystal": 22}, "6 THz": {"by_the_defects": 210, "by_their_mass_alone": 7.9, "by_their_bonds_alone": 180, "in_the_pure_crystal": 56}, "8 THz": {"by_the_defects": 170, "by_their_mass_alone": 57, "by_their_bonds_alone": 150, "in_the_pure_crystal": 85}, "12 THz": {"by_the_defects": 140, "by_their_mass_alone": 52, "by_their_bonds_alone": 130, "in_the_pure_crystal": 73}, "16 THz": {"by_the_defects": 150, "by_their_mass_alone": 76, "by_their_bonds_alone": 150, "in_the_pure_crystal": 89}}}, "lowest_resonance": {"frequency_THz": 3.2}, "the_guest's_neighbours": [{"to": "2 O", "distance_Å": 1.72, "stretching_constant_eV_per_Å2": 14.0}, {"to": "1 O", "distance_Å": 1.76, "stretching_constant_eV_per_Å2": 10.7}, {"to": "1 O", "distance_Å": 1.89, "stretching_constant_eV_per_Å2": 0.5}], "Be's_neighbours_in_the_pure_crystal": [{"to": "3 O", "distance_Å": 1.64, "stretching_constant_eV_per_Å2": 5.0}, {"to": "1 O", "distance_Å": 1.65, "stretching_constant_eV_per_Å2": 4.6}], "principal_stiffnesses_against_moving_that_atom_alone_eV_per_Å2": {"Si": [24.8, 30.0, 34.2], "Be in the pure crystal": [15.8, 16.9, 16.9]}}, "HSE06": {"mean_conductivity_at_300_K_W_per_m_K": {"pure": 377, "1e17 per cm³": 376, "1e18 per cm³": 367, "1e19 per cm³": 304, "1e20 per cm³": 130, "1e21 per cm³": 30.9}, "defects_per_cm3_that_lower_it_by": {"a tenth": 4.4e+18, "half": 4.7e+19}, "with_1e20_defects_per_cm3": {"fall_at_300_K_percent": 66, "added_thermal_resistivity_at_300_K_m_K_per_kW": 5.1, "conductivity_at_300_K_with_part_of_the_scattering_W_per_m_K": {"the change of mass alone": 240, "the change of the bonds alone": 135}, "other_conductivities_W_per_m_K": {"across c, at 300 K": {"pure": 374, "with_defects": 124}, "along c, at 300 K": {"pure": 385, "with_defects": 141}, "at 200 K": {"pure": 749, "with_defects": 151}, "at 400 K": {"pure": 249, "with_defects": 114}, "at 600 K": {"pure": 146, "with_defects": 88.2}, "with boundaries that limit free paths to 20 nm, at 300 K": {"pure": 56.8, "with_defects": 40.8}, "with boundaries that limit free paths to 100 nm, at 300 K": {"pure": 162, "with_defects": 77.8}, "with boundaries that limit free paths to 1000 nm, at 300 K": {"pure": 312, "with_defects": 108}}, "below_which_half_of_the_heat_is_carried_by_relaxation_times_at_300_K": {"frequency_THz": {"pure": 11}, "free_path_nm": {"pure": 92}}, "mean_scattering_rates_of_phonons_at_300_K_per_ns": {"3 THz": {"by_the_defects": 68, "by_their_mass_alone": 0.24, "by_their_bonds_alone": 28, "in_the_pure_crystal": 12}, "4 THz": {"by_the_defects": 82, "by_their_mass_alone": 0.89, "by_their_bonds_alone": 190, "in_the_pure_crystal": 22}, "6 THz": {"by_the_defects": 210, "by_their_mass_alone": 7.4, "by_their_bonds_alone": 170, "in_the_pure_crystal": 51}, "8 THz": {"by_the_defects": 170, "by_their_mass_alone": 51, "by_their_bonds_alone": 150, "in_the_pure_crystal": 75}, "12 THz": {"by_the_defects": 140, "by_their_mass_alone": 51, "by_their_bonds_alone": 130, "in_the_pure_crystal": 73}, "16 THz": {"by_the_defects": 150, "by_their_mass_alone": 74, "by_their_bonds_alone": 140, "in_the_pure_crystal": 85}}}, "lowest_resonance": {"frequency_THz": 3.4}, "the_guest's_neighbours": [{"to": "2 O", "distance_Å": 1.72, "stretching_constant_eV_per_Å2": 13.5}, {"to": "1 O", "distance_Å": 1.75, "stretching_constant_eV_per_Å2": 10.8}, {"to": "1 O"}], "Be's_neighbours_in_the_pure_crystal": [{"to": "3 O", "distance_Å": 1.64, "stretching_constant_eV_per_Å2": 5.5}, {"to": "1 O", "distance_Å": 1.65, "stretching_constant_eV_per_Å2": 5.1}], "principal_stiffnesses_against_moving_that_atom_alone_eV_per_Å2": {"Si": [25.3, 30.5, 35.0], "Be in the pure crystal": [16.7, 17.8, 17.8]}}, "PBEsol": {"mean_conductivity_at_300_K_W_per_m_K": {"pure": 366, "1e17 per cm³": 365, "1e18 per cm³": 356, "1e19 per cm³": 292, "1e20 per cm³": 121, "1e21 per cm³": 27.4}, "defects_per_cm3_that_lower_it_by": {"a tenth": 4.1e+18, "half": 4.5e+19}, "with_1e20_defects_per_cm3": {"fall_at_300_K_percent": 67, "added_thermal_resistivity_at_300_K_m_K_per_kW": 5.5, "conductivity_at_300_K_with_part_of_the_scattering_W_per_m_K": {"the change of mass alone": 237, "the change of the bonds alone": 125}, "other_conductivities_W_per_m_K": {"across c, at 300 K": {"pure": 362, "with_defects": 116}, "along c, at 300 K": {"pure": 376, "with_defects": 132}, "at 200 K": {"pure": 738, "with_defects": 137}, "at 400 K": {"pure": 241, "with_defects": 108}, "at 600 K": {"pure": 140, "with_defects": 83.2}, "with boundaries that limit free paths to 20 nm, at 300 K": {"pure": 55.7, "with_defects": 39.6}, "with boundaries that limit free paths to 100 nm, at 300 K": {"pure": 158, "with_defects": 74.7}, "with boundaries that limit free paths to 1000 nm, at 300 K": {"pure": 301, "with_defects": 102}}, "below_which_half_of_the_heat_is_carried_by_relaxation_times_at_300_K": {"frequency_THz": {"pure": 10}, "free_path_nm": {"pure": 91}}, "mean_scattering_rates_of_phonons_at_300_K_per_ns": {"3 THz": {"by_the_defects": 170, "by_their_mass_alone": 0.28, "by_their_bonds_alone": 360, "in_the_pure_crystal": 12}, "4 THz": {"by_the_defects": 44, "by_their_mass_alone": 1.0, "by_their_bonds_alone": 48, "in_the_pure_crystal": 22}, "6 THz": {"by_the_defects": 230, "by_their_mass_alone": 8.9, "by_their_bonds_alone": 220, "in_the_pure_crystal": 49}, "8 THz": {"by_the_defects": 170, "by_their_mass_alone": 62, "by_their_bonds_alone": 140, "in_the_pure_crystal": 70}, "12 THz": {"by_the_defects": 150, "by_their_mass_alone": 48, "by_their_bonds_alone": 140, "in_the_pure_crystal": 74}, "16 THz": {"by_the_defects": 150, "by_their_mass_alone": 75, "by_their_bonds_alone": 150, "in_the_pure_crystal": 94}}}, "lowest_resonance": {"frequency_THz": 2.7}, "the_guest's_neighbours": [{"to": "2 O", "distance_Å": 1.75, "stretching_constant_eV_per_Å2": 11.6}, {"to": "1 O", "distance_Å": 1.78, "stretching_constant_eV_per_Å2": 9.0}, {"to": "1 O"}], "Be's_neighbours_in_the_pure_crystal": [{"to": "3 O", "distance_Å": 1.65, "stretching_constant_eV_per_Å2": 5.6}, {"to": "1 O", "distance_Å": 1.65, "stretching_constant_eV_per_Å2": 5.1}], "principal_stiffnesses_against_moving_that_atom_alone_eV_per_Å2": {"Si": [21.5, 26.0, 30.1], "Be in the pure crystal": [16.0, 17.0, 17.0]}}}, "structure": {"host": {"cell_in_Å": {"r²SCAN": {"a": 2.693, "c": 4.374}, "HSE06": {"a": 2.684, "c": 4.36}, "PBEsol": {"a": 2.694, "c": 4.376}}, "sites_in_r²SCAN": [["Be", "2b", 0.3333, 0.6667, 0.0001], ["O", "2b", 0.3333, 0.6667, 0.3779]], "starting_structure": "a measured one from the Crystallography Open Database"}, "the_guest's_place_in_r²SCAN_as_fractions_of_the_cell": [0.498, 0.749, 0.008], "nearby_atoms_in_r²SCAN_in_Å_from_the_guest_with_x_along_a_and_y_in_the_plane_of_a_and_b": [["Si", 0.0, 0.0, 0.0], ["O", 0.96, -1.22, -0.74], ["O", -0.58, 1.44, -0.74], ["O", -0.39, -0.23, 1.7], ["O", -1.57, -0.91, -0.53], ["Be", 2.21, -0.02, 0.04], ["Be", 1.09, 1.92, 0.04], ["Be", 1.06, -0.99, 2.21], ["Be", -0.33, 1.41, 2.21], ["Be", 1.02, -1.03, -2.34], ["Be", -0.38, 1.4, -2.34], ["O", -0.33, -0.19, -2.8], ["Be", -1.78, 2.2, -0.06], ["Be", 1.01, -2.64, -0.06], ["O", 2.39, -0.2, 1.69], ["O", 1.03, 2.17, 1.69], ["Be", -1.66, -0.96, -2.23]]}, "notes": {"on all the methods": ["These values are for this defect alone, spread at random, with no clusters or precipitates. The higher concentrations may be far more than the crystal can dissolve.", "Spin–orbit coupling is left out.", "In r²SCAN, the added resistivity at 1e20 per cm³ changes by 1.1% without the finest mesh of wavevectors, by relaxation times, and by 6.5% if the second neighbours' own force constants come from the strain alone.", "The pure crystal's own force constants and scattering rates were calculated once beforehand, in 112 core-hours, which the runs below leave out."], "on PBEsol": ["One distortion of the atoms around the defect is nearly unstable, with 3.8% of its stiffness in the pure crystal. Small errors in the force constants then matter much, so these values are rough."]}, "run_times": ["r²SCAN relaxation in VASP (72 atoms): 579 s on 32 vCPUs (AMD EPYC).", "r²SCAN relaxation in VASP, 2 runs (72 to 192 atoms): 37 to 1,216 s each on 16 vCPUs (AMD EPYC).", "r²SCAN force constants in VASP, 3 runs (72 to 192 atoms): 1,291 to 1,820 s each on 16 vCPUs (AMD EPYC, Intel Xeon).", "the change in the force constants, and the supercell's stability, 4 runs: 1 to 2 s each on 4 vCPUs (AMD EPYC, Intel Xeon).", "the T-matrix, and the Boltzmann equation in phono3py, 3 runs: 200 to 292 s each on 16 vCPUs (AMD EPYC).", "the scattering's phase shifts, for any resonances, 3 runs: 66 to 77 s each on 16 vCPUs (AMD EPYC, Intel Xeon).", "HSE06 relaxation in VASP (72 atoms): 218 s on 16 vCPUs (AMD EPYC).", "HSE06 force constants in VASP (72 atoms): 1,499 s on 16 vCPUs (Intel Xeon).", "PBEsol relaxation in VASP (72 atoms): 129 s on 16 vCPUs (AMD EPYC).", "PBEsol force constants in VASP (72 atoms): 493 s on 16 vCPUs (AMD EPYC)."]}